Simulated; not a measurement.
{"formula": "BaGeTeO6", "space_group": "P312", "property": "lattice thermal conductivity", "of": {"temperature_K": 600}, "method": {"name": "the phonons' Boltzmann equation with three-phonon, four-phonon and isotope scattering, and wave-like tunnelling between branches, on forces from r²SCAN", "program": "The DFT code, phono3py 4.13 and FourPhonon 1.3, with our own scripts for the force constants", "known_error": "In our test of r²SCAN near 300 K on 44 crystals that are bonded in three dimensions, it lay typically 13% above single crystals' measured values and 50% above polycrystals', and one in ten was off by a factor of 2."}, "notes": ["The crystal is taken as perfectly ordered, and any mixing of its elements on one kind of site, as in a solid solution, would usually lower the conductivity, and greatly if their masses differ widely.", "The conductivity is a mean over directions, for the perfect lattice as it is at 0 K, whether or not that survives to this temperature.", "The force constants were fitted to the forces in 158 randomly displaced supercells, with Born charges found by perturbation theory with r²SCAN.", "The strongest bonds set the cubic forces' share, which says little of a loosely held atom.", "The carriers' medians are weighted by the heat that each mode carries, and that of the free path needn't be the product of the other two. These medians follow whichever modes still carry the heat, so more scattering can raise them.", "The carriers' speed along a direction is only its part that way, and the figures that name no direction are of the mean.", "Branches are counted from the lowest at each wavevector.", "The phonons' mesh has 1,089 wavevectors, and a listed mode's share of the heat is that of all its equivalent wavevectors together. The modes nearest Γ also stand for the longer waves that the mesh misses, so their shares, and those of the lowest frequencies, depend on the mesh.", "Tunnelling between branches is in the conductivity, and is left out of the shares of the heat and of the medians.", "Wavevectors q are in the reciprocal axes of the conventional cell.", "The values leave out spin–orbit coupling.", "The remaining notes are on the crystal's structure and ground state.", "The gap in r²SCAN is typically 20 to 30% too narrow, by our tests."], "values": {"conductivity_W_per_m_K": 4.0, "conductivity_by_axis_W_per_m_K": {"a": 4.9, "b": 4.9, "c": 2.3}, "isotopically_pure_conductivity_W_per_m_K": 4.1, "conductivity_in_100_nm_grains_W_per_m_K": 3.3, "conductivity_by_axis_within_one_100_nm_grain_W_per_m_K": {"a": 4.1, "b": 4.1, "c": 1.7}, "frequency_below_which_heat_is_carried_in_100_nm_grains_cm-1": {"50%": 85, "90%": 307}, "percent_of_heat_by_the_lowest_three_branches_in_100_nm_grains": 56, "lattice_thermal_diffusivity_mm2_per_s": 1.6, "isochoric_heat_capacity_MJ_per_m3_K": 2.58, "heat_carriers": {"median_free_path_nm": 11, "median_speed_km_per_s": 2.8, "median_lifetime_ps": 4.7, "percent_of_heat_capacity_that_carries_half_the_heat": 2.7}, "heat_carriers_along_the_best_direction": {"median_speed_km_per_s": 2.2, "median_lifetime_ps": 4.2, "percent_of_heat_capacity_that_carries_half_the_heat": 1.8}, "heat_carriers_along_the_worst_direction": {"median_speed_km_per_s": 1.9, "median_lifetime_ps": 7.1, "percent_of_heat_capacity_that_carries_half_the_heat": 0.51}, "frequency_below_which_heat_is_carried_cm-1": {"50%": 72, "90%": 293}, "percent_of_heat_by_frequency_cm-1": {"0 to 50": 29, "50 to 100": 38, "100 to 150": 10, "150 to 200": 7, "200 to 250": 2, "250 to 300": 6, "300 to 350": 4, "over 350": 4}, "percent_of_heat_by_branch": {"1": 17, "2": 19, "3": 27, "4": 4, "5": 4, "6": 6, "7 to 27": 22}, "modes_that_carry_the_most_heat": [{"branch": 3, "at": "q = (1/11, 0, 0)", "equivalent_wavevectors": 6, "frequency_cm-1": 44, "speed_km_per_s": 6.2, "lifetime_ps": 24, "percent_of_heat": 7.8}, {"branch": 3, "at": "q = (1/11, 0, 1/9)", "equivalent_wavevectors": 12, "frequency_cm-1": 51, "speed_km_per_s": 5.6, "lifetime_ps": 7.6, "percent_of_heat": 3.4}, {"branch": 2, "at": "q = (1/11, 0, 1/9)", "equivalent_wavevectors": 12, "frequency_cm-1": 29, "speed_km_per_s": 3.0, "lifetime_ps": 24, "percent_of_heat": 3.3}, {"branch": 3, "at": "q = (0, 0, 1/9)", "equivalent_wavevectors": 2, "frequency_cm-1": 31, "speed_km_per_s": 4.7, "lifetime_ps": 44, "percent_of_heat": 2.8}, {"branch": 1, "at": "q = (1/11, 0, 1/9)", "equivalent_wavevectors": 12, "frequency_cm-1": 27, "speed_km_per_s": 3.5, "lifetime_ps": 14, "percent_of_heat": 2.4}, {"branch": 2, "at": "q = (1/11, 0, 0)", "equivalent_wavevectors": 6, "frequency_cm-1": 25, "speed_km_per_s": 3.6, "lifetime_ps": 10, "percent_of_heat": 1.2}, {"branch": 3, "at": "q = (1/11, 1/11, 0)", "equivalent_wavevectors": 6, "frequency_cm-1": 72, "speed_km_per_s": 4.8, "lifetime_ps": 7.1, "percent_of_heat": 1.0}, {"branch": 2, "at": "q = (1/11, 1/11, 0)", "equivalent_wavevectors": 6, "frequency_cm-1": 40, "speed_km_per_s": 3.2, "lifetime_ps": 15, "percent_of_heat": 1.0}], "heat_capacity_weighted_anharmonic_linewidth_percent_of_frequency": 2.5, "cubic_forces_at_classical_thermal_displacements_percent_of_harmonic": 18, "four_phonon_percent_of_heat_carrying_phonons_scattering": 11, "tunnelling_percent_of_conductivity": 8}, "structure": {"cell": {"a": 5.11, "c": 5.848}, "sites": [["Ba", "1a", 0, 0, 0], ["Ge", "1d", "1/3", "2/3", 0.5], ["Te", "1f", "2/3", "1/3", 0.5], ["O", "6l", 0.0039, 0.3885, 0.6856]], "relaxed_in": "r²SCAN", "starting_structure": "a calculated one, made by putting other elements into a structure from the Materials Project or the Crystallography Open Database and relaxing it with the learned potential PET-OMat"}, "ground_state": {"method": "r²SCAN", "program": "dft", "energy_above_hull_meV_per_atom": 0, "magnetic_order": "none"}, "notes_on_the_results": {"notes": ["The conductivity would be 12% higher without four-phonon scattering, and unchanged in the relaxation-time approximation.", "Our own correction for the longest sound waves, which phono3py's mesh samples poorly, gives 9% of the conductivity.", "The grains' walls are taken to scatter every phonon. The conductivity in grains includes 0.33 W/(m K) of tunnelling, which was calculated again with the walls' scattering added to the modes' widths. The values by axis within one grain include tunnelling.", "Tunnelling isn't calculated again for the mean values without four-phonon scattering and with one isotope of each element, but is held at 0.32 W/(m K).", "By the fitted force constants, the lowest optical mode at Γ is 93 cm⁻¹, moving the atoms mostly perpendicular to c, with 68% of its kinetic energy on Ba, 13% on Te and 11% on O; and the lowest mode of the waves that double the cell, at L, is 52 cm⁻¹, moving the atoms mostly perpendicular to c, with 58% of its kinetic energy on Ba, 17% on Te and 16% on O. A mode can be low because its atoms are heavy, so these shares needn't show which atom is held most loosely.", "A separate calculation of its harmonic spectrum, by frozen waves, found no imaginary mode at its own wavevectors."]}, "run_times": {"this_property": ["Drawing of randomly displaced supercells: 1 s on 4 vCPUs (Intel Xeon).", "r²SCAN single point, 158 runs: from 7 s (27 atoms, 12 k-points) to 27 s (45 atoms, 2×2×2 k-mesh) on 4 vCPUs (AMD EPYC), summing to 39 min.", "r²SCAN single point, 4 runs (45 atoms, 12 k-points): 8 to 9 s each on 16 vCPUs (AMD EPYC), summing to 35 s.", "r²SCAN DFPT permittivity and Born charges with their ground state (9 atoms, 81 k-points, further k-points of its own for the field's response): 18 s on 4 vCPUs (AMD EPYC).", "phono3py and FourPhonon, phonon Boltzmann transport with three-phonon scattering and randomly sampled four-phonon processes, after a fit of force constants to given forces (9 atoms, 1,089 three-phonon q-points): 4.0 min on 16 vCPUs (Intel Xeon).", "Together these used 3.8 vCPU-hours."]}}